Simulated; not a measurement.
{"step": "SiF3N(CH3)2* → N(CH3)2* + SiF3*", "face": "CoSi₂(111)", "about": "Part of a network of reactions for the thermal atomic layer deposition of CoSi2 on itself. In rev-vdW-DF2 it had the lowest surface energy of 18 endings of 9 low-index faces that aren't polar, each in its smallest cell, at chemical potentials midway between those of the film's equilibria with its two neighbouring solids. In rev-vdW-DF2's tests of this slab with Cl, CO and an adatom, a finer k-mesh than the energies' moved an energy of adsorption by up to 0.02 eV (1.6%), a wider cell (where the site was the same) by 0.01 eV (1.2%), and more held layers by 0.09 eV (7.5%), where the percentages are of those energies' mean size.", "method": "Plane-wave PAW DFT in our DFT code. rev-vdW-DF2 made the structures and vibrations, from starts that learned potentials proposed, and r²SCAN+rVV10, optB88-vdW and RPBE are single points on those structures. optB88-vdW is close kin to rev-vdW-DF2, so their agreement shows little, and RPBE has no dispersion, so it binds large fragments too weakly. A star marks what is adsorbed. Each fragment is alone in its cell on a clean face, where a film that grows is crowded and rough. Energies are electronic, with no zero-point energy unless they say so. The slab is Co36Si72, with its lowest 54 atoms held, in a cell of 1.12 nm² by 27.5 Å, with a dipole correction. Its k-mesh is 2×2 shifted for structures and 3×3 shifted for energies, which are extrapolated from a Gaussian smearing of 0.2 eV. Each energy had a search for lower electronic states. rev-vdW-DF2's also tested for a magnet, and the other methods have spin only where it found one. Wavenumbers are with the slab held still, so by the reduced mass the stretch of a bond to one of its atoms is too low, by up to about half where that atom is much the lighter. Reactants and products are each at their lowest found, and apart, from runs that aren't among those timed here. For a metal complex that any cycle doses, a whole silane, H2, O2, O3 and N2O, that is only among the forms in which it lands from the gas. Free molecules and solids were relaxed in rev-vdW-DF2 too, in cells and meshes of their own, and each method has one cutoff for them and the slab. Atoms count as bonded within 1.22 times the sum of their covalent radii plus 0.1 Å, and hollows of different stacking aren't told apart.", "search": "The learned potential PET-MAD began 36 scans and 80 guesses with the bonds half made, and refined the lowest, which it also tried at 24 other places. Another learned potential climbed from 32 copies of the lowest tops. DFT tried 1 of the lowest paths, and a lower one may exist. Moves between sites and conformers are taken to be faster than the step. One calculator jumped between all these structures, which is the likely cause of any warning on its trajectory's energy.", "known_errors": ["Against 15 barriers of small molecules on Ru, Rh, Ir and NiAl, derived from measurements (three are those of functionals that match molecular beams, one of them RPBE), the mean absolute error was 0.41 eV (46% of the mean size) in rev-vdW-DF2, 0.50 (55%) in r²SCAN+rVV10, 0.35 (39%) in optB88-vdW and 0.16 (18%) in RPBE. On average rev-vdW-DF2 put the 7 from the gas 0.56 eV (77%) too low, the 5 splittings on the surface 0.29 eV (31%) too low and the 3 recombinations 0.28 eV (22%) too high. In rev-vdW-DF2, 29 differences between them of over 0.2 eV (0.87 on average) were 58% off, and 86% had the right sign. So rev-vdW-DF2 missed our pass mark (0.2 eV and 25%, with differences under 50% off and 85% right in sign). RPBE met it. Trends between faces are barely tested. No measured case had a halogen, a precursor or a large ligand, or was on Mo or a silicide.", "A random 162 steps were searched again on PET-MAD alone, about three times as hard and from another seed. In rev-vdW-DF2 its top was over 0.1 eV lower (about 14% of a typical barrier) in 24, and that much higher in 11. Only 10 of the lower ones were converged saddles that lead to the products, and those were at most 0.5 eV lower.", "As a test of the program alone, VASP made r²SCAN+rVV10 single points on the same structures for 1099 steps of smaller fragments without spin. Its barriers differed from our DFT code's by a mean 0.004 eV (0.6% of their mean size), and by at most 0.03."], "outcome": "On the lowest proposed path DFT couldn't converge this step's saddle, so the barrier is only an estimate, which may be too high or too low. The top is no stationary point: DFT relaxed it with its reacting coordinates held where PET-MAD's path was highest, and with springs on any other bond within the adsorbate that was about to part. Its distances from the slab were held too, as a first relaxation slid away from that point or was otherwise unsound. ", "reaction_energy_eV": {"rev-vdW-DF2": -0.67, "r²SCAN+rVV10": -0.86, "optB88-vdW": -0.54, "RPBE": -0.44, "range": "0.42 eV, 67% of their mean size (0.32 eV without RPBE)", "signs": "agree"}, "in_rev-vdW-DF2": {"apart": {"SiF3N(CH3)2*": "no bond to the slab", "N(CH3)2*": "N to 1 Co and 1 Si", "SiF3*": "Si to 1 Co and 3 Si"}, "at_the_top": {"bonds_to_the_slab_Å": {"N5–Si(s)": [1.87], "Si10–Si(s)": [2.38]}, "own_bonds_Å": {"C1–N5": 1.49, "N5–C6": 1.5, "N5–Si10": 2.26, "Si10–F11": 1.64, "Si10–F12": 1.64, "Si10–F13": 1.63}, "bader_charge_e": -0.7, "bader_charges_e": {"C1": 0.29, "N5": -1.37, "C6": 0.28, "Si10": 2.54, "F11": -0.86, "F12": -0.86, "F13": -0.84}, "work_function_eV": {"clean": 5.15, "with_it": 5.19}, "largest_move_of_a_slab_atom_Å": 0.12, "wavenumbers_cm-1": "131i 41 80 85 106 137 174 214 226 258 274 303 338 357 405 416 465 526 600 789 843 857 991 1073 1091 1138 1191 1385 1412 1421 1427 1444 1446 2921 2934 2990 3003 3038 3070"}}, "notes": ["SiF3N(CH3)2* is taken as it lands from the gas, with no full bond from its Si to the slab. A form with one may be much lower, and may be the one in which it lands on another face.", "In RPBE the reactant lies above the free molecule at this structure, so that method's rates here mean little."], "run_times": ["a search for a fragment's poses with the learned potential PET-MAD (121 atoms): 2,734 s on 16 vCPUs (Intel Xeon).", "a search for a step's saddles with the learned potential PET-MAD (121 atoms): 5,895 s on 16 vCPUs (AMD EPYC).", "rev-vdW-DF2 search for a saddle and its ends in our DFT code, with the learned potential PET-MAD choosing the steps, 2 runs (121 atoms): 468 to 5,885 s each on 16 vCPUs (AMD EPYC).", "rev-vdW-DF2 relaxation of a slab in our DFT code (108 atoms): 32 s on 16 vCPUs (AMD EPYC).", "rev-vdW-DF2 single point on a slab in our DFT code, with a search for lower electronic states, 3 runs (108 to 121 atoms): 19 to 861 s each on 16 vCPUs (AMD EPYC, Intel Xeon).", "r²SCAN+rVV10 single point on a slab in our DFT code, with a search for lower electronic states, 2 runs (108 to 121 atoms): 115 to 617 s each on 16 vCPUs (AMD EPYC, Intel Xeon).", "optB88-vdW single point on a slab in our DFT code, with a search for lower electronic states, 2 runs (108 to 121 atoms): 45 to 269 s each on 16 vCPUs (AMD EPYC, Intel Xeon).", "RPBE single point on a slab in our DFT code, with a search for lower electronic states, 2 runs (108 to 121 atoms): 34 to 65 s each on 16 vCPUs (AMD EPYC, Intel Xeon).", "searches for saddles and their ends with a learned potential, and not DFT (121 atoms): 43 s on one shared H100.", "rev-vdW-DF2 relaxation of a held top in our DFT code, with the learned potential PET-MAD choosing the steps (121 atoms): 183 s on 16 vCPUs (Intel Xeon).", "rev-vdW-DF2 force constants of an adsorbate by finite differences in our DFT code, 3 runs (121 atoms): 391 to 1,070 s each on 16 vCPUs (AMD EPYC, Intel Xeon)."]}